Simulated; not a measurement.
{"defect": "S in place of O", "place": "1.4 Å into the amorphous HfO₂ from interface 2, monolayer MoS₂ over amorphous HfO₂", "stack": "amorphous HfO₂ on monolayer MoS₂", "series": ["S on the O site of amorphous HfO₂ in a stack of amorphous HfO₂ on monolayer MoS₂, by its depth at interface 2, monolayer MoS₂ over amorphous HfO₂"], "model": "The clean cell has 198 atoms and is 12.7 × 11.0 Å in the plane. It repeats 6 Å of monolayer MoS₂ and 13 Å of amorphous HfO₂, with no vacuum. The periodic stack alternates unstrained monolayer MoS₂ with amorphous HfO₂, whose outermost O atoms are 11 Å apart, across van der Waals gaps. One S atom has a weak bond of 2.9 Å to an exposed Hf. The oxide's faces have 2.9 hydroxyl groups per nm². The oxide was melted and quenched alone, between flat walls, on the learned potential NEP89, and then annealed on the learned potential PET-MAD, while a restraint kept the film from polarising along the normal. This one was chosen from 8 that r²SCAN+rVV10 relaxed, by their energies, gaps, built-in fields and odd coordinations. r²SCAN+rVV10 aged it by keeping whichever of 252 local disturbances lowered it without ordering the glass further, and relaxed its atoms and its period. It is one model of many possible local structures.", "method": "Plane-wave PAW DFT in our DFT code, with waves that fade out about a cutoff of 510 eV and end at 561, the one k-point (¼, ¼, ¼) and 0.01 eV of Gaussian smearing. The meta-GGA r²SCAN and the screened hybrid HSE06 each relaxed all the atoms, at a fixed lattice. In this stack r²SCAN has rVV10 and HSE06 has D3(BJ), and the others have no dispersion. In the model that corrects for periodic images, the sheet has its bulk crystal's permittivities over one layer's spacing, and a further 0.6 Å of vacuum, with smoothed edges, parts it from the insulator on each side. That width was fitted to the far atoms' potentials in 58 charged states of such stacks with glasses, and in five with h-BN. The learned potential PET-MAD, which knows no charge, relaxed 42 starts near this site and proposed 11 forms. Rough neutral single points, and then the relaxed states' orbitals, suggested which charges could be stable with the Fermi level between about -0.9 and 3.7 eV on HSE06's scale below. No charge past ±4 was tried, nor past ±2 in a cell that differs from the clean one only by an O atom or an added H. This case is an exception, as its search went on to +6. r²SCAN relaxed the likeliest forms, and some that were built by rule, with the charge +6, +4, +3, +2, +1 or 0. In each charge that it held, it also relaxed any new form among the lowest two that another learned potential found from those forms and 32 or more distortions. That search had two rounds, whose starts and forms are counted together, repeats included. The second had more and other distortions, and handed up to twice as many forms to r²SCAN. There were also starts with the guest bonded to nearby O atoms, as nitrite, sulfite or selenite, and with any H of its own as a proton beside it. In the end each charge's Gaussian was moved across the layers from the defect's centre, by its fitted dipole over that charge and by 4 Å at most. The dipole was fitted again there, and that correction is the one used unless it gave a lower energy. The forms were then ranked again. HSE06 relaxed the lowest of them and further starts, with the charge +6, +2, +1 or 0. Each charge's lowest state was then solved again, in every functional, with a free spin and a search for lower electronic states. A charge counts only if it stays at the defect. Its periodic images are removed by this study's own solution of Komsa and Pasquarello's model, with a Gaussian charge and a fitted dipole between layers of calculated permittivity, lined up at the far atoms. As a check, HSE06 relaxed each state again in a cell of twice the area, without that search. A layer's band edges are calculated apart, in the same functional on a k-mesh, and lined up by the potential at its inner atoms. They are the bulk material's, and lack a thin layer's confinement, though a monolayer's are those of the lone sheet. A crystal's have r²SCAN's shift from spin–orbit coupling, which nothing else has, and a glass's lie in the tails of its bands. No energy has vibrations or temperature.", "known_errors": "Against 10 measured levels of dangling bonds at Si and SiC under SiO₂, HSE06 was 0.58 eV off on average (28% of the gap). That failed our check, as it did no better between like cases than predicting no change. On Si its +1/0 levels were on average 0.31 eV too low (28%), and its 0/−1 levels 0.13 eV too high (12%). On SiC those of a C adatom over a second-layer C, which may not be the measured centre, were 2.01 eV too high (62%). Against 46 measured levels of main-group defects in bulk crystals, placed in the middle of such stacks' channels, HSE06 gave a value for 43, and was 0.13 eV off on average (7% of the gap). That missed our marks, but beat predicting no change between like cases. Against 24 measured levels of transition metals placed likewise, HSE06 was 0.18 eV off on average (13% of the gap). That passed our check. Against 9 measured levels in insulators, which are less surely assigned, HSE06 gave a value for 7, and was 0.54 eV off on average (8% of the insulator's calculated gap), mostly too low. That missed our marks, but beat predicting no change between like cases. Against 36 measured valence offsets at insulators, HSE06 was 0.73 eV off on average (36% of their size), mostly too low. That missed our marks, but beat predicting no change between like cases. HSE06's isotropic hyperfine couplings were a median of 22% from 9 measured ones. That missed our marks, but beat predicting no change between like cases. A 4×4 k-mesh moved r²SCAN's formation energies of seven defects by up to 0.03 eV (about 1%) in a stack on Si that is 12 Å wide, and a Si vacancy's by 0.18 eV (about 5%) in one of 11 Å. The search for forms had one round unless the method says two, and it can miss a lower one, above all in a glass. After one round, a harder search put some charge over 0.1 eV lower in r²SCAN in 18 of 70 random defects, by 0.55 eV on average (19% of those formation energies) and up to 1.3. After two, a third round did so in 8 of 50 others, by 0.47 eV on average (23% of those formation energies) and up to 1.0. A state with fewer than two unpaired electrons had our DFT code's light search for lower electronic states, and its standard one lowered none of 180 such states. In 139 defects, VASP's r²SCAN levels on the same structures differed by 0.02 eV on average (0.8% of the first layer's HSE06 gap).", "notes": ["In HSE06's charge +6 every held start rebonded, so that the defect left the site at which it was made, or spread into the glass. A level to a charge that stayed includes that rearrangement, which needn't be undone when the carrier returns.", "In HSE06 these atoms have left their sites in the clean stack, by up to 1.9 Å: in charge +2, +1 and 0, S199. The energies and levels of such a charge include that rearrangement.", "In charge +2 and 0 the atoms ended in different forms in HSE06 and r²SCAN, so part of their difference is one of structure.", "In HSE06's charge +2 the stack has rebonded well beyond the defect, and an atom over 5 Å away has moved by over 1 Å. Its energy and levels include that rearrangement.", "In HSE06's charge +6 the whole sheet has slid along the film, as only so small a cell allows. That is in its energy.", "A cell of twice the area moves HSE06's energy of charge +2 by -0.38 eV, so the values aren't converged to better than that.", "In HSE06's charge +6 the atoms that have moved or rebonded reach nearly or right across the cell, so that form may need its own periodic images. A cell of twice the area gave no check of it.", "The defect may have further levels in its own layer's wider gap, since a charge whose orbital lies in the bands of monolayer MoS₂ can't be kept on it here.", "In charge +6 the S is sulfite, 3.6 Å from its site, in both HSE06 and r²SCAN. "], "conventions": "Edges, levels and orbitals count from each functional's own valence edge of monolayer MoS₂, where that layer comes nearest to the defect. A formation energy has the Fermi level there, and exchanges atoms with orthorhombic S₈ and O₂ molecules. A solid element has its r²SCAN structure, a dense k-mesh, and no spin unless it's Cr, Mn, Fe, Co or Ni. Atoms keep their numbers in the clean stack. The near atoms' places count from the defect's centre, with z across the layers. Each is at its periodic image nearest that, so a bond may cross the cell's edge. An IAO charge is an atom's charge in our DFT code's intrinsic atomic orbitals. A distortion leaves out any shift of the whole sheet against the film.", "the_site_in_the_clean_stack_in_HSE06": {"atoms": [{"atom": "O135", "bonds_angstrom": ["Hf 2.068", "Hf 2.199", "Hf 2.258", "Hf 2.269"], "bond_angles_degrees": [96.0, 97.4, 100.3, 104.1, 106.1, 143.0], "iao_charge": -0.78}]}, "band_edges_eV": {"HSE06": {"monolayer MoS₂": {"valence": 0.0, "conduction": 2.12}, "amorphous HfO₂": {"valence": -0.9, "conduction": 4.65}}, "HISS": {"monolayer MoS₂": {"valence": 0.0, "conduction": 2.14}, "amorphous HfO₂": {"valence": -1.32, "conduction": 5.03}}, "TASK": {"monolayer MoS₂": {"valence": 0.0, "conduction": 1.76}, "amorphous HfO₂": {"valence": -0.41, "conduction": 4.91}}, "r²SCAN": {"monolayer MoS₂": {"valence": 0.0, "conduction": 1.73}, "amorphous HfO₂": {"valence": -0.5, "conduction": 3.92}}}, "lowest held charges as the Fermi level rises through the gap of monolayer MoS₂": {"HSE06": ["+6", "+2", "0"], "HISS": ["+6", "+2", "0"], "TASK": ["+6", "+2", "0"], "r²SCAN": ["+6", "+2", "0"]}, "charge_transition_levels": [{"charges": "+6/+2", "eV": {"HSE06": 1.25, "HISS": 1.37, "TASK": 0.91, "r²SCAN": 0.85}, "against monolayer MoS₂": {"in the gap": ["HSE06", "HISS", "TASK", "r²SCAN"]}, "in_HSE06": {"both_charges_can_be_the_lowest": true, "mass_weighted_distortion_angstrom_root_u": 46.3, "note": "The two charges differ in their bonds, so the distortion and any relaxation energy include that rebonding, which may have a barrier.", "from the edges of monolayer MoS₂, eV": {"over_valence": 1.25, "under_conduction": 0.87}, "from the edges of amorphous HfO₂, eV": {"over_valence": 2.15, "under_conduction": 3.4}}}, {"charges": "+2/+1", "eV": {"HSE06": 1.91, "HISS": 1.93, "TASK": 1.75, "r²SCAN": 1.37}, "against monolayer MoS₂": {"in the gap": ["HSE06", "HISS", "TASK", "r²SCAN"]}, "in_HSE06": {"both_charges_can_be_the_lowest": false, "mass_weighted_distortion_angstrom_root_u": 16.6, "note": "The two charges differ in their bonds, so the distortion and any relaxation energy include that rebonding, which may have a barrier.", "from the edges of monolayer MoS₂, eV": {"over_valence": 1.91, "under_conduction": 0.21}, "from the edges of amorphous HfO₂, eV": {"over_valence": 2.81, "under_conduction": 2.74}, "eV in a cell of twice the area": 2.23}}, {"charges": "+2/0", "eV": {"HSE06": 1.44, "HISS": 1.52, "TASK": 1.21, "r²SCAN": 1.01}, "against monolayer MoS₂": {"in the gap": ["HSE06", "HISS", "TASK", "r²SCAN"]}, "in_HSE06": {"both_charges_can_be_the_lowest": true, "mass_weighted_distortion_angstrom_root_u": 18.5, "note": "The two charges differ in their bonds, so the distortion and any relaxation energy include that rebonding, which may have a barrier.", "from the edges of monolayer MoS₂, eV": {"over_valence": 1.44, "under_conduction": 0.68}, "from the edges of amorphous HfO₂, eV": {"over_valence": 2.34, "under_conduction": 3.21}, "eV in a cell of twice the area": 1.59}}, {"charges": "+1/0", "eV": {"HSE06": 0.96, "HISS": 1.11, "TASK": 0.67, "r²SCAN": 0.64}, "against monolayer MoS₂": {"in the gap": ["HSE06", "HISS", "TASK", "r²SCAN"]}, "in_HSE06": {"both_charges_can_be_the_lowest": false, "note": "The two charges differ in their bonds, so the distortion and any relaxation energy include that rebonding, which may have a barrier.", "from the edges of monolayer MoS₂, eV": {"over_valence": 0.96, "under_conduction": 1.16}, "from the edges of amorphous HfO₂, eV": {"over_valence": 1.87, "under_conduction": 3.69}, "at the fixed atoms of charge +1": {"vertical_level_eV": 2.17, "relaxation_energy_eV": 1.21}, "at the fixed atoms of charge 0": {"vertical_level_eV": 0.07, "relaxation_energy_eV": 0.89}, "eV in a cell of twice the area": 0.96}}], "U = E(q+1) + E(q−1) − 2E(q), in eV, by q": {"+1": {"HSE06": -0.95, "HISS": -0.82, "TASK": -1.08, "r²SCAN": -0.73}}, "charge_states": [{"charge": "+6", "formation_energy_eV": {"HSE06": -4.09, "HISS": -4.27, "r²SCAN": -1.34}, "in_HSE06": {"net_spin_moment_mu_B": 0, "atoms": [{"atom": "S199", "bonds_angstrom": {"O136": 1.503, "O146": 1.536, "O147": 1.595}, "bond_angles_degrees": [97.7, 101.7, 106.1], "iao_charge": 1.66}, {"atom": "Hf50", "bonds_angstrom": {"O118": 1.963, "O179": 2.068, "O106": 2.096, "O152": 2.202, "O107": 2.22, "O115": 2.232, "O134": 2.283}, "iao_charge": 1.52, "iao_charge_in_the_clean_stack": 1.5}, {"atom": "O151", "bonds_angstrom": {"Hf85": 2.0, "Hf65": 2.139, "Hf71": 2.17}, "bond_angles_degrees": [94.0, 114.8, 150.6], "iao_charge": -0.74, "iao_charge_in_the_clean_stack": -0.74}, {"atom": "Hf57", "bonds_angstrom": {"O185": 1.99, "O114": 2.028, "O158": 2.052, "O156": 2.142, "O150": 2.165, "O133": 2.259}, "iao_charge": 1.56, "iao_charge_in_the_clean_stack": 1.56}, {"atom": "O154", "bonds_angstrom": {"Hf66": 2.064, "Hf87": 2.303, "Hf55": 2.303, "Hf76": 2.523}, "bond_angles_degrees": [91.5, 91.6, 97.1, 97.6, 130.4, 134.8], "iao_charge": -0.83, "iao_charge_in_the_clean_stack": -0.81}, {"atom": "Hf61", "bonds_angstrom": {"O163": 2.048, "O123": 2.106, "O182": 2.109, "O175": 2.126, "O184": 2.152, "O165": 2.174, "O177": 2.18}, "iao_charge": 1.52, "iao_charge_in_the_clean_stack": 1.5}, {"atom": "O147", "bonds_angstrom": {"S199": 1.595, "Hf81": 2.176, "Hf76": 2.413}, "bond_angles_degrees": [90.7, 123.7, 138.7], "iao_charge": -0.82, "iao_charge_in_the_clean_stack": -0.76}, {"atom": "Hf62", "bonds_angstrom": {"O125": 1.931, "O173": 1.947, "O156": 2.103, "O131": 2.126, "O109": 2.421}, "iao_charge": 1.64, "iao_charge_in_the_clean_stack": 1.54}], "new_bonds_angstrom": {"Hf50–O115": 2.23, "Hf52–O143": 2.25, "Hf55–O154": 2.3, "Hf57–O156": 2.14, "Hf58–O159": 2.39, "Hf61–O184": 2.15, "Hf62–O109": 2.42, "Hf64–O119": 2.29, "Hf66–O103": 2.15, "Hf72–O114": 2.4, "Hf76–O146": 2.04, "Hf76–O154": 2.52, "Hf80–O117": 2.62, "Hf80–O171": 2.41, "Hf81–O165": 2.36, "Hf82–O164": 2.46, "Hf82–O188": 2.1, "Hf87–O114": 2.09, "O136–S199": 1.5, "O146–S199": 1.54, "O147–S199": 1.6}, "broken_bonds_angstrom": {"Hf50–O151": 3.05, "Hf57–O154": 4.29, "Hf61–O147": 4.31, "Hf62–O114": 2.95, "Hf66–O146": 3.48, "Hf68–O146": 5.02, "Hf76–O136": 3.8, "Hf79–O169": 2.83, "Hf80–O163": 2.92, "Hf80–O188": 3.03, "Hf81–O136": 3.48, "Hf82–O125": 3.4, "Hf82–O146": 3.67, "Hf82–O189": 3.29}, "largest_move_of_a_host_atom_angstrom": {"within 5 Å": 2.49, "beyond": 1.99}, "included_correction_for_periodic_images_eV": 1.75, "near_atoms_angstrom": {"O146": [-1.29, -0.6, 0.44], "O154": [0.37, 0.39, -1.59], "Hf76": [-0.26, -1.9, -0.76], "O181": [1.69, -1.71, -0.43], "Hf66": [-0.72, 2.15, -1.63], "Hf87": [2.61, -0.12, -1.5], "S199": [-2.64, -1.24, 0.78], "S28": [0.85, -0.13, 2.93], "O117": [-0.66, -2.17, -2.64], "O147": [-2.53, -2.51, -0.19], "O136": [-3.6, -0.29, 0.11], "Hf55": [0.02, -0.23, -3.78], "O140": [0.14, -3.79, -0.35], "S16": [-2.31, -0.05, 3.08], "O149": [-1.4, 3.58, -0.29], "O106": [1.88, -0.86, -3.28], "O114": [3.02, 1.92, -1.62], "S3": [-0.74, 2.6, 2.98], "O119": [-0.48, 1.84, -3.71], "O133": [0.64, 3.62, -2.0], "Hf85": [2.35, -3.73, -0.79], "O109": [4.56, 0.15, -0.21], "O152": [3.77, -2.1, -1.7], "O184": [-1.87, 3.56, -2.93], "Hf57": [2.8, 3.93, -1.4], "O151": [1.73, -3.88, -2.68], "O115": [4.2, 0.05, -2.82], "O158": [1.65, 5.26, -0.34], "Hf65": [0.2, -3.65, -4.17], "Hf81": [-4.24, -3.49, -1.1], "Hf50": [3.64, -1.83, -3.89], "O125": [-5.14, 2.84, -0.26], "O123": [-0.63, -5.2, -2.85], "O165": [-2.65, -5.22, -1.15], "O185": [3.14, 3.93, -3.36], "O131": [-5.89, 0.35, -1.47], "O156": [4.74, 3.88, -0.5], "O107": [2.18, -3.13, -4.93], "Hf62": [5.84, 2.12, -0.79], "O182": [-2.09, -3.85, -4.53], "O150": [3.63, -5.11, -1.84], "O177": [-4.27, 4.23, -2.6], "O163": [-4.23, -4.18, -3.0], "Hf61": [-2.67, -5.47, -3.31], "O173": [5.88, 2.62, -2.67], "O118": [3.73, -1.26, -5.76], "Hf71": [3.02, -5.04, -3.98], "O134": [5.9, -1.58, -3.65], "O179": [4.54, -3.68, -4.11], "O175": [-1.79, 4.72, -5.07]}}, "higher_forms_without_the_electronic_search": {"r²SCAN": [{"eV_higher": 1.47, "net_spin_moment_mu_B": 0, "new_bonds_angstrom": {"S47–Hf82": 3.15, "Hf49–O142": 2.15, "Hf50–O115": 2.27, "Hf57–O156": 2.11, "Hf58–O159": 2.35, "Hf64–O119": 2.5, "Hf66–O103": 2.28, "Hf72–O114": 2.39, "Hf76–O146": 2.24, "Hf80–O147": 2.34, "Hf81–O165": 2.76, "Hf84–O180": 2.51, "Hf87–O114": 2.13, "O146–S199": 1.6, "O154–S199": 1.57, "O181–S199": 1.53}, "broken_bonds_angstrom": {"Hf49–O152": 3.12, "Hf50–O151": 3.47, "Hf57–O154": 3.24, "Hf59–O180": 3.06, "Hf64–O103": 3.17, "Hf68–O146": 4.62, "Hf79–O120": 3.01, "Hf82–O125": 3.73, "Hf82–O146": 3.3, "Hf85–O181": 3.0}}]}}, {"charge": "+2", "formation_energy_eV": {"HSE06": 0.91, "HISS": 1.22, "r²SCAN": 2.04}, "in_HSE06": {"net_spin_moment_mu_B": 0, "atoms": [{"atom": "S199", "bonds_angstrom": {"O146": 1.672, "Hf76": 2.571}, "bond_angles_degrees": [106.5], "iao_charge": 0.11}, {"atom": "Hf61", "bonds_angstrom": {"O177": 2.055, "O165": 2.064, "O163": 2.068, "O123": 2.082, "O182": 2.083, "O147": 2.173}, "iao_charge": 1.54, "iao_charge_in_the_clean_stack": 1.5}, {"atom": "O175", "bonds_angstrom": {"Hf91": 1.972, "Hf67": 2.01}, "bond_angles_degrees": [134.8], "iao_charge": -0.77, "iao_charge_in_the_clean_stack": -0.8}, {"atom": "Hf67", "bonds_angstrom": {"O175": 2.01, "O143": 2.032, "O113": 2.052, "O132": 2.079, "O174": 2.194, "O144": 2.205}, "iao_charge": 1.51, "iao_charge_in_the_clean_stack": 1.52}, {"atom": "O182", "bonds_angstrom": {"Hf80": 2.08, "Hf61": 2.083, "Hf65": 2.199}, "bond_angles_degrees": [103.5, 105.6, 128.0], "iao_charge": -0.79, "iao_charge_in_the_clean_stack": -0.82}, {"atom": "Hf68", "bonds_angstrom": {"O125": 2.01, "O165": 2.061, "O177": 2.084, "O184": 2.113, "O149": 2.174, "O103": 2.18}, "iao_charge": 1.54, "iao_charge_in_the_clean_stack": 1.52}, {"atom": "O146", "bonds_angstrom": {"S199": 1.672, "Hf66": 2.225, "Hf82": 2.28}, "bond_angles_degrees": [79.3, 128.1, 151.8], "iao_charge": -0.73, "iao_charge_in_the_clean_stack": -0.76}, {"atom": "Hf76", "bonds_angstrom": {"O117": 1.904, "O140": 1.965, "O147": 2.027, "O181": 2.167, "S199": 2.571}, "iao_charge": 1.46, "iao_charge_in_the_clean_stack": 1.6}], "new_bonds_angstrom": {"Hf49–O142": 2.15, "Hf76–S199": 2.57, "O146–S199": 1.67}, "broken_bonds_angstrom": {"Hf61–O175": 2.98, "Hf67–O182": 2.91, "Hf68–O146": 2.84, "Hf76–O136": 3.47, "Hf80–O142": 3.16, "Hf82–O189": 3.28}, "largest_move_of_a_host_atom_angstrom": {"within 5 Å": 1.24, "beyond": 1.16}, "included_correction_for_periodic_images_eV": 0.2, "near_atoms_angstrom": {"S199": [-0.88, 0.21, 0.04], "O181": [1.42, -1.74, -0.55], "O146": [-2.09, 0.96, -0.85], "Hf76": [-0.68, -2.19, -0.88], "Hf66": [-0.29, 2.07, -1.55], "O154": [1.7, 1.73, -1.12], "Hf87": [2.48, -0.17, -1.35], "S28": [1.0, -0.4, 2.94], "O117": [-0.28, -2.09, -2.74], "O149": [-1.2, 3.41, -0.31], "S16": [-2.19, -0.4, 2.96], "S3": [-0.6, 2.34, 2.96], "O106": [1.9, -0.63, -3.29], "O136": [-3.73, -0.96, 0.24], "O140": [0.11, -3.87, -0.24], "O119": [0.03, 1.66, -3.51], "Hf55": [0.01, -0.34, -3.98], "O147": [-2.52, -2.93, -1.29], "Hf82": [-4.34, 0.69, -0.67], "O184": [-1.86, 3.0, -2.88], "Hf68": [-3.14, 3.56, -1.29], "O103": [-3.99, 1.83, -2.31], "O125": [-4.54, 2.77, -0.08], "Hf65": [0.11, -3.7, -4.21], "Hf80": [-3.22, -1.79, -4.3], "Hf91": [-0.34, 3.81, -4.19], "O123": [-0.76, -5.02, -2.72], "O182": [-2.08, -3.52, -4.31], "Hf61": [-2.8, -4.59, -2.67], "O165": [-2.46, 5.46, -0.87], "O163": [-4.3, -3.2, -2.99], "O177": [-4.01, 4.74, -2.77], "O175": [-1.85, 4.8, -4.99], "O174": [-0.16, -4.27, -6.27], "Hf67": [-2.12, -5.17, -6.7], "O144": [-2.14, -3.29, -7.85], "O113": [-4.05, -4.49, -6.87], "O132": [-3.19, 4.34, -7.7], "O143": [-0.98, 5.42, -8.34]}}, "change of HSE06's formation energy in a cell of twice the area, eV": -0.38, "higher_forms_without_the_electronic_search": {"r²SCAN": [{"eV_higher": 0.07, "net_spin_moment_mu_B": 0, "new_bonds_angstrom": {"Hf49–O142": 2.2, "Hf76–S199": 2.56, "O146–S199": 1.69}, "broken_bonds_angstrom": {"Hf67–O182": 2.83, "Hf76–O136": 3.3, "Hf80–O142": 2.99, "Hf82–O189": 3.23}}, {"eV_higher": 0.2, "net_spin_moment_mu_B": 0, "new_bonds_angstrom": {"Hf49–O142": 2.38, "Hf50–O115": 2.43, "Hf57–O156": 2.16, "Hf58–O159": 2.45, "Hf66–S199": 2.45, "Hf72–O114": 2.46, "Hf76–S199": 2.62, "Hf87–O114": 2.47, "O154–S199": 1.72}, "broken_bonds_angstrom": {"Hf57–O154": 3.71, "Hf68–O149": 3.39, "Hf82–O125": 3.46}}, {"eV_higher": 0.36, "net_spin_moment_mu_B": 0, "new_bonds_angstrom": {"Hf49–O142": 2.17, "Hf58–O159": 2.48, "Hf66–S199": 2.56, "Hf76–S199": 2.48, "O181–S199": 1.7}, "broken_bonds_angstrom": {"Hf49–O152": 2.96, "Hf50–O151": 3.14, "Hf85–O181": 3.18}}, {"eV_higher": 1.03, "net_spin_moment_mu_B": 0, "new_bonds_angstrom": {"Hf49–O142": 2.29, "Hf66–S199": 2.47, "Hf76–S199": 2.72, "Hf80–O147": 2.42, "O154–S199": 1.75}, "broken_bonds_angstrom": {"Hf57–O154": 3.55, "Hf85–O140": 3.25}}]}}, {"charge": "+1", "formation_energy_eV": {"HSE06": 2.82, "HISS": 3.15, "r²SCAN": 3.41}, "in_HSE06": {"net_spin_moment_mu_B": 1, "atoms": [{"atom": "S199", "bonds_angstrom": {"Hf76": 2.538, "Hf66": 2.545}, "bond_angles_degrees": [114.6], "iao_charge": -0.24}], "new_bonds_angstrom": {"Hf49–O142": 2.53, "Hf66–S199": 2.55, "Hf76–S199": 2.54}, "largest_move_of_a_host_atom_angstrom": {"within 5 Å": 0.47, "beyond": 0.36}, "hirshfeld_spins": {"S199": 0.65, "O146": 0.11, "O181": 0.11}, "hyperfine_couplings_MHz": [{"atom": "S199", "isotope": "S-33", "isotropic": 23.4, "principal_values": [-51.9, -49.7, 171.9]}, {"atom": "O181", "isotope": "O-17", "isotropic": -59.3, "principal_values": [-96.8, -40.9, -40.2]}, {"atom": "O146", "isotope": "O-17", "isotropic": -52.4, "principal_values": [-91.4, -33.1, -32.5]}, {"atom": "O154", "isotope": "O-17", "isotropic": -6.9, "principal_values": [-12.1, -4.3, -4.3]}], "localised_orbitals": [{"eV": -0.38, "spin": "up", "filling": 1.0, "share_on_the_near_atoms": 0.49, "largest_shares": {"S199": 0.24, "O146": 0.11, "O181": 0.07}}, {"eV": 1.97, "spin": "down", "filling": 0.0, "share_on_the_near_atoms": 0.89, "largest_shares": {"S199": 0.58, "O181": 0.11, "O146": 0.1}}], "included_correction_for_periodic_images_eV": 0.02, "near_atoms_angstrom": {"S199": [-0.31, -0.04, 0.18], "Hf66": [-0.39, 1.96, -1.4], "O181": [1.5, -1.88, -0.51], "Hf76": [-1.02, -2.24, -0.87], "O154": [1.71, 1.66, -1.08], "O146": [-2.31, 1.27, -0.88], "Hf87": [2.49, -0.28, -1.29], "S28": [1.22, -0.23, 2.98], "O136": [-2.96, -1.36, -0.32], "O117": [-0.39, -2.12, -2.7], "S16": [-1.97, -0.23, 2.94], "O149": [-1.13, 3.38, -0.17], "O106": [1.82, -0.71, -3.21], "O119": [-0.03, 1.61, -3.41], "S3": [-0.39, 2.51, 2.97], "Hf55": [-0.08, -0.37, -3.9], "O140": [-0.05, -3.91, -0.27]}}, "change of HSE06's formation energy in a cell of twice the area, eV": -0.06}, {"charge": "0", "formation_energy_eV": {"HSE06": 3.79, "HISS": 4.26, "r²SCAN": 4.06}, "in_HSE06": {"net_spin_moment_mu_B": 0, "atoms": [{"atom": "S199", "bonds_angstrom": {"Hf66": 2.463, "Hf76": 2.56, "Hf87": 2.611}, "bond_angles_degrees": [89.5, 93.7, 116.7], "iao_charge": -0.51}], "new_bonds_angstrom": {"Hf52–O143": 2.48, "Hf58–O159": 2.55, "Hf66–S199": 2.46, "Hf76–S199": 2.56, "Hf87–S199": 2.61}, "largest_move_of_a_host_atom_angstrom": {"within 5 Å": 0.3, "beyond": 0.29}, "localised_orbitals": [{"eV": -0.6, "spin": "both", "filling": 1.0, "share_on_the_near_atoms": 0.51, "largest_shares": {"S199": 0.29, "O154": 0.05}}, {"eV": -0.49, "spin": "both", "filling": 1.0, "share_on_the_near_atoms": 0.58, "largest_shares": {"S199": 0.3, "O154": 0.1}}, {"eV": 0.2, "spin": "both", "filling": 1.0, "share_on_the_near_atoms": 0.83, "largest_shares": {"S199": 0.45, "O181": 0.15, "O146": 0.1}}], "included_correction_for_periodic_images_eV": -0.01, "near_atoms_angstrom": {"S199": [0.0, 0.0, 0.0], "Hf66": [-0.42, 1.97, -1.41], "Hf76": [-0.96, -2.23, -0.82], "Hf87": [2.29, -0.35, -1.21], "O181": [1.48, -2.11, -0.52], "O154": [1.74, 1.74, -1.2], "O146": [-2.37, 1.33, -0.99], "O136": [-2.93, -1.34, -0.28], "S28": [1.29, -0.29, 2.98], "O117": [-0.42, -2.12, -2.69], "S16": [-1.89, -0.29, 2.93], "O149": [-1.19, 3.39, -0.19], "O106": [1.76, -0.71, -3.19], "O119": [-0.1, 1.66, -3.45], "S3": [-0.32, 2.45, 2.96], "Hf55": [-0.11, -0.33, -3.88], "O140": [-0.14, -3.98, -0.21]}}, "change of HSE06's formation energy in a cell of twice the area, eV": -0.07, "higher_forms_without_the_electronic_search": {"HSE06": [{"eV_higher": 0.1, "net_spin_moment_mu_B": 0, "new_bonds_angstrom": {"Hf49–O142": 2.3, "Hf50–O115": 2.34, "Hf52–O143": 2.34, "Hf58–O159": 2.44, "Hf62–O103": 2.8, "Hf63–O168": 2.83, "Hf66–S199": 2.43, "Hf68–O156": 2.19, "Hf72–O154": 2.34, "Hf76–S199": 2.69, "Hf78–O114": 2.3, "Hf80–O147": 2.36, "Hf87–S199": 2.57}, "broken_bonds_angstrom": {"Hf50–O151": 3.04, "Hf66–O154": 3.68, "Hf85–O140": 3.29}}], "r²SCAN": [{"eV_higher": 0.05, "net_spin_moment_mu_B": 0, "new_bonds_angstrom": {"Hf58–O159": 2.51, "Hf66–S199": 2.46, "Hf76–S199": 2.56, "Hf87–S199": 2.62}}]}}], "to_add_to_HSE06's_formation_energies_eV": {"with S from monolayer MoS₂ that is in equilibrium with the element Mo": 1.45, "with O from amorphous HfO₂ that is in equilibrium with the element Hf": -5.25}, "charges_tried_and_not_held": {"r²SCAN": {"+4": "a hole lay in the stack's own filled states, wholly or in part", "+3": "a hole lay in the stack's own filled states, wholly or in part"}}, "agreement_of_the_functionals": {"formation_energies_of_one_sign": "4 of 4"}, "run_times": ["r²SCAN relaxation in our DFT code, 16 runs (198 atoms): 98 to 1,202 s each on 16 vCPUs (AMD EPYC, Intel Xeon, Intel Xeon 6975P-C).", "search of the defect's forms with the learned potential PET-MAD, 2 runs (198 atoms): 213 to 235 s each on 16 vCPUs (AMD EPYC).", "r²SCAN single point with a search for lower states in our DFT code, 4 runs (198 atoms): 319 to 1,478 s each on 16 vCPUs (AMD EPYC, Intel Xeon).", "r²SCAN rough single points on the proposed forms in our DFT code, 3 runs (198 atoms): 37 to 138 s each on 16 vCPUs (AMD EPYC).", "relaxations with a learned potential, and not DFT, 6 runs (198 atoms): 4 to 7 s each on one shared H100.", "r²SCAN single point with a search for lower states in our DFT code, 2 runs (198 atoms): 25 to 26 s each on one H100.", "HSE06 relaxation in our DFT code (198 atoms): 648 s on 16 vCPUs (AMD EPYC).", "HSE06 single point with a search for lower states in our DFT code (198 atoms): 58 s on one H200.", "HSE06 relaxation in our DFT code, 10 runs (198 to 396 atoms): 23 to 171 s each on one H100.", "HSE06 single point with a search for lower states in our DFT code, 6 runs (198 atoms): 51 to 90 s each on one H100.", "r²SCAN relaxation in our DFT code, 5 runs (198 atoms): 22 to 32 s each on one H100.", "HISS single point with a search for lower states in our DFT code, 5 runs (198 atoms): 74 to 103 s each on one H100.", "TASK single point with a search for lower states in our DFT code, 4 runs (198 atoms): 23 to 30 s each on one H100.", "TASK single point with a search for lower states in our DFT code (198 atoms): 451 s on 16 vCPUs (AMD EPYC).", "HSE06 relaxation in our DFT code (396 atoms): 50 s on one H200."]}